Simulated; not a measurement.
{"formula": "SrAu9Zn2", "space_group": "I4_1/amd", "property": "Bader charges", "method": {"name": "r²SCAN, with Bader's analysis of the density", "program": "our DFT code", "known_error": "In our tests on over 100 crystals, our DFT code's and VASP's mean charges of an element differed by 0.01 e in the median, and by about 0.3 e at most, in perchlorates, where our DFT code's match a calculation with all the electrons."}, "notes": ["A Bader charge is not an oxidation state: in a salt it's usually smaller, and in an alloy it also counts how the atoms share the space.", "Our own script averages the atoms' charges, and gives any maximum of the density on a bond between two like atoms of a non-metal or metalloid to those atoms.", "Electrons between the atoms, as in an electride, count as an atom's unless the density has a maximum there.", "The values leave out spin–orbit coupling."], "structure": {"origin_choice": 2, "cell": {"a": 11.211, "c": 7.219}, "sites": [["Sr", "4a", 0, 0.75, 0.125], ["Au", "4b", 0, 0.25, 0.375], ["Au", "32i", 0.1207, 0.0488, 0.1824], ["Zn", "8d", 0, 0, 0.5]], "relaxed_in": "r²SCAN", "starting_structure": "a calculated one from the Alexandria database"}, "values": {"mean_charges_e": {"Sr": 1.53, "Au": -0.31, "Zn": 0.65}, "mean_basin_volumes_Å3": {"Sr": 18.9, "Au": 20.5, "Zn": 11.7}}, "ground_state": {"method": "r²SCAN", "program": "our DFT code", "energy_above_hull_meV_per_atom": 15, "magnetic_order": "none"}, "run_times": {"this_property": ["Our DFT code, r²SCAN single point with Bader charges (24 atoms, 256 k-points): 35 s on 16 vCPUs (Intel Xeon)."]}}